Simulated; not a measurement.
{"formula": "C14H8N6O2", "space_group": "P2_1/c", "property": "Bader charges", "method": {"name": "r²SCAN+rVV10, with Bader's analysis of the density", "program": "our DFT code", "known_error": "In our tests on over 100 crystals, our DFT code's and VASP's mean charges of an element differed by 0.01 e in the median, and by about 0.3 e at most, in perchlorates, where our DFT code's match a calculation with all the electrons."}, "notes": ["Sites are numbered by element in the order of the structure's list, and are given only where an element's atoms differ by 0.05 e or more.", "A Bader charge is not an oxidation state: in a salt it's usually smaller, and in an alloy it also counts how the atoms share the space.", "Our own script averages the atoms' charges, and gives any maximum of the density on a bond between two like atoms of a non-metal or metalloid to those atoms."], "caution": "The crystal's structure or ground state is in some doubt; see the notes after the results.", "structure": {"cell": {"a": 8.677, "b": 4.911, "c": 13.952, "beta": 99.92}, "sites": [["C", "4e", 0.0557, 0.0936, 0.4826], ["C", "4e", 0.0876, 0.08, 0.3872], ["C", "4e", 0.223, 0.0517, 0.0085], ["C", "4e", 0.2816, 0.6976, 0.671], ["C", "4e", 0.2967, 0.6486, 0.5763], ["C", "4e", 0.3768, 0.5748, 0.2017], ["C", "4e", 0.4455, 0.5022, 0.1246], ["H", "4e", 0.032, 0.5699, 0.8355], ["H", "4e", 0.2126, 0.5775, 0.7127], ["H", "4e", 0.391, 0.4755, 0.2715], ["H", "4e", 0.4726, 0.6544, 0.8871], ["O", "4e", 0.3974, 0.6675, 0.0474], ["N", "4e", 0.1229, 0.2195, 0.0435], ["N", "4e", 0.1831, 0.2431, 0.8565], ["N", "4e", 0.2538, 0.0546, 0.9174]], "relaxed_in": "r²SCAN+rVV10", "starting_structure": "a measured one from the Crystallography Open Database"}, "values": {"mean_charges_e": {"C": 0.46, "H": 0.13, "O": -1.15, "N": -0.86}, "charges_of_unlike_sites_e": {"C1": 0.63, "C2": 0.58, "C3": 1.11, "C4": 0.0, "C5": 0.44, "C6": 0.02, "C7": 0.42, "N1": -1.25, "N2": -0.68, "N3": -0.65}, "mean_basin_volumes_Å3": {"C": 9.0, "H": 6.0, "O": 13.2, "N": 15.0}}, "ground_state": {"method": "r²SCAN+rVV10", "program": "our DFT code", "energy_above_hull_meV_per_atom": 385, "magnetic_order": "none"}, "notes_on_the_results": {"notes": ["The remaining notes are on the crystal's structure and ground state.", "Its volume ends 7% smaller than in the measured structure from which it began. The calculation leaves out thermal and zero-point expansion.", "In our tests on crystals of molecules, so narrow a gap in r²SCAN+rVV10 was typically 25 to 40% narrower than HSE06's, which may itself be too narrow."]}, "run_times": {"this_property": ["Our DFT code, r²SCAN+rVV10 single point with Bader charges (60 atoms, 80 k-points): 38 s on 16 vCPUs (AMD EPYC)."]}}